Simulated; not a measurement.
{"formula": "Pr3WO6Cl3", "space_group": "P6_3/m", "property": "infrared spectrum", "method": {"name": "r²SCAN, from the harmonic vibrations at Γ and the Born charges", "program": "our DFT code", "known_error": "In our tests of r²SCAN on 200 measured infrared and Raman lines of 41 crystals, half of the frequencies were within 1.6% and nine in ten within 7%, soft ones worst, but no intensity was compared with a measurement; none of those tests used our PAW files with 4f in the core."}, "notes": ["By symmetry, the optical modes are 7Ag + 5E1g + 8E2g, seen in Raman spectra alone; 5Au + 7E1u, seen in infrared spectra alone; and 6Bg + 7Bu + 5E2u, seen in neither.", "Only a few kinds of bond are examined in naming a mode's motion, so it may also stretch others.", "The lines are at their harmonic, transverse frequencies. Stability away from Γ wasn't calculated. Intensities are areas, averaged over directions and for a mole of the formula as it's written. A relative one has the largest as 100, and is null where symmetry forbids the line. Brackets give the direction of the field that is absorbed. Only the main shares of the kinetic energy are given.", "The values leave out spin–orbit coupling.", "The remaining notes are on the crystal's structure and ground state.", "Pr is calculated as trivalent, with its 4f electrons held in the core, so their moment and levels are left out. Its PAW file is pslibrary's, regenerated with an added f projector that was set by agreement with VASP.", "Pr's filled 4f level can really lie above the anions' bands, and narrow the gap greatly.", "The gap in r²SCAN is usually too narrow, unless a real 4f level lies inside it.", "The ground state's values with spin–orbit coupling are our DFT code's without it, plus the changes that VASP finds in r²SCAN, since our DFT code can't add it with our PAW files that hold 4f electrons in the core."], "caution": "Some of these results are doubtful; see the notes after them.", "structure": {"cell": {"a": 9.366, "c": 5.401}, "sites": [["Pr", "6h", 0.4045, 0.0905, 0.25], ["W", "2c", "1/3", "2/3", 0.25], ["O", "12i", 0.1624, 0.5255, 0.0211], ["Cl", "6h", 0.0478, 0.8073, 0.25]], "relaxed_in": "r²SCAN", "starting_structure": "a calculated one from the Materials Project"}, "values": {"infrared_active_lines": 12, "strongest_line_cm-1": 335, "its_intensity_km_per_mol": 2535, "total_intensity_km_per_mol": 9658, "highest_polar_longitudinal_frequency_cm-1": 667, "lines": [{"frequency_cm-1": 81, "symmetry": "Bg", "relative_intensity": null, "raman_active": false, "kinetic_energy": "Pr 53%, W 41%"}, {"frequency_cm-1": 91, "symmetry": "E2g", "relative_intensity": null, "raman_active": true, "kinetic_energy": "Pr 58%, W 21%, Cl 16%"}, {"frequency_cm-1": 92, "symmetry": "E2u", "relative_intensity": null, "raman_active": false, "kinetic_energy": "Pr 88%"}, {"frequency_cm-1": 98, "symmetry": "Ag", "relative_intensity": null, "raman_active": true, "kinetic_energy": "Pr 95%"}, {"frequency_cm-1": 101, "symmetry": "Bu", "relative_intensity": null, "raman_active": false, "kinetic_energy": "Pr 95%"}, {"frequency_cm-1": 114, "symmetry": "E2g", "relative_intensity": null, "raman_active": true, "kinetic_energy": "Pr 82%"}, {"frequency_cm-1": 114, "symmetry": "E1g", "relative_intensity": null, "raman_active": true, "kinetic_energy": "Pr 80%, Cl 17%"}, {"frequency_cm-1": 118, "symmetry": "E1u (⊥ c)", "relative_intensity": 14, "raman_active": false, "kinetic_energy": "Pr 76%, Cl 18%"}, {"frequency_cm-1": 135, "symmetry": "Au (∥ c)", "relative_intensity": 0, "raman_active": false, "kinetic_energy": "Cl 51%, W 25%, O 22%"}, {"frequency_cm-1": 140, "symmetry": "E2g", "relative_intensity": null, "raman_active": true, "kinetic_energy": "Cl 76%, Pr 20%"}, {"frequency_cm-1": 149, "symmetry": "E1u (⊥ c)", "relative_intensity": 12, "raman_active": false, "kinetic_energy": "Cl 52%, Pr 25%, W 20%"}, {"frequency_cm-1": 150, "symmetry": "Bg", "relative_intensity": null, "raman_active": false, "kinetic_energy": "O 45%, Pr 28%, W 22%"}, {"frequency_cm-1": 153, "symmetry": "Bu", "relative_intensity": null, "raman_active": false, "kinetic_energy": "Cl 67%, Pr 28%"}, {"frequency_cm-1": 155, "symmetry": "Ag", "relative_intensity": null, "raman_active": true, "kinetic_energy": "Pr 61%, Cl 38%"}, {"frequency_cm-1": 159, "symmetry": "Au (∥ c)", "relative_intensity": 29, "raman_active": false, "kinetic_energy": "Pr 41%, Cl 34%"}, {"frequency_cm-1": 165, "symmetry": "E1u (⊥ c)", "relative_intensity": 21, "raman_active": false, "kinetic_energy": "Pr 42%, W 28%, Cl 21%"}, {"frequency_cm-1": 171, "symmetry": "E1g", "relative_intensity": null, "raman_active": true, "kinetic_energy": "Cl 79%, Pr 16%"}, {"frequency_cm-1": 171, "symmetry": "Bu", "relative_intensity": null, "raman_active": false, "kinetic_energy": "Pr 53%, Cl 39%"}, {"frequency_cm-1": 175, "symmetry": "E2g", "relative_intensity": null, "raman_active": true, "kinetic_energy": "W 48%, Pr 37%", "motion": "shifts WO₆ groups"}, {"frequency_cm-1": 193, "symmetry": "Ag", "relative_intensity": null, "raman_active": true, "kinetic_energy": "Cl 91%"}, {"frequency_cm-1": 200, "symmetry": "E1g", "relative_intensity": null, "raman_active": true, "kinetic_energy": "O 93%", "motion": "turns WO₆ groups"}, {"frequency_cm-1": 204, "symmetry": "Bu", "relative_intensity": null, "raman_active": false, "kinetic_energy": "Cl 74%"}, {"frequency_cm-1": 205, "symmetry": "Ag", "relative_intensity": null, "raman_active": true, "kinetic_energy": "Cl 63%, Pr 37%"}, {"frequency_cm-1": 208, "symmetry": "E2u", "relative_intensity": null, "raman_active": false, "kinetic_energy": "Cl 89%"}, {"frequency_cm-1": 216, "symmetry": "E1u (⊥ c)", "relative_intensity": 15, "raman_active": false, "kinetic_energy": "Cl 93%"}, {"frequency_cm-1": 223, "symmetry": "E2g", "relative_intensity": null, "raman_active": true, "kinetic_energy": "Cl 92%"}, {"frequency_cm-1": 224, "symmetry": "Bg", "relative_intensity": null, "raman_active": false, "kinetic_energy": "Cl 84%"}, {"frequency_cm-1": 237, "symmetry": "E2u", "relative_intensity": null, "raman_active": false, "kinetic_energy": "O 85%", "motion": "turns WO₆ groups"}, {"frequency_cm-1": 265, "symmetry": "Au (∥ c)", "relative_intensity": 0, "raman_active": false, "kinetic_energy": "O 72%, W 23%", "motion": "bends WO₆ groups"}, {"frequency_cm-1": 289, "symmetry": "Bg", "relative_intensity": null, "raman_active": false, "kinetic_energy": "O 66%, W 16%", "motion": "bends WO₆ groups"}, {"frequency_cm-1": 308, "symmetry": "Bu", "relative_intensity": null, "raman_active": false, "kinetic_energy": "O 70%, Cl 21%", "motion": "turns WO₆ groups"}, {"frequency_cm-1": 315, "symmetry": "Ag", "relative_intensity": null, "raman_active": true, "kinetic_energy": "O 96%", "motion": "turns WO₆ groups"}, {"frequency_cm-1": 335, "symmetry": "Au (∥ c)", "relative_intensity": 100, "raman_active": false, "kinetic_energy": "O 83%, W 16%", "motion": "bends WO₆ groups"}, {"frequency_cm-1": 343, "symmetry": "E2u", "relative_intensity": null, "raman_active": false, "kinetic_energy": "O 99%", "motion": "bends WO₆ groups"}, {"frequency_cm-1": 356, "symmetry": "Bg", "relative_intensity": null, "raman_active": false, "kinetic_energy": "O 81%, W 15%", "motion": "bends WO₆ groups"}, {"frequency_cm-1": 374, "symmetry": "E1g", "relative_intensity": null, "raman_active": true, "kinetic_energy": "O 99%", "motion": "bends WO₆ groups"}, {"frequency_cm-1": 392, "symmetry": "E1u (⊥ c)", "relative_intensity": 81, "raman_active": false, "kinetic_energy": "O 84%", "motion": "bends WO₆ groups"}, {"frequency_cm-1": 453, "symmetry": "E2g", "relative_intensity": null, "raman_active": true, "kinetic_energy": "O 90%", "motion": "bends WO₆ groups"}, {"frequency_cm-1": 487, "symmetry": "E2g", "relative_intensity": null, "raman_active": true, "kinetic_energy": "O 98%", "motion": "bends WO₆ groups"}, {"frequency_cm-1": 514, "symmetry": "E2u", "relative_intensity": null, "raman_active": false, "kinetic_energy": "O 100%", "motion": "stretches W–O antisymmetrically"}, {"frequency_cm-1": 525, "symmetry": "E1u (⊥ c)", "relative_intensity": 16, "raman_active": false, "kinetic_energy": "O 95%", "motion": "bends WO₆ groups"}, {"frequency_cm-1": 561, "symmetry": "E1g", "relative_intensity": null, "raman_active": true, "kinetic_energy": "O 100%", "motion": "stretches W–O antisymmetrically"}, {"frequency_cm-1": 565, "symmetry": "Ag", "relative_intensity": null, "raman_active": true, "kinetic_energy": "O 100%", "motion": "bends WO₆ groups"}, {"frequency_cm-1": 590, "symmetry": "Au (∥ c)", "relative_intensity": 32, "raman_active": false, "kinetic_energy": "O 97%", "motion": "stretches W–O antisymmetrically"}, {"frequency_cm-1": 595, "symmetry": "Bu", "relative_intensity": null, "raman_active": false, "kinetic_energy": "O 99%", "motion": "bends WO₆ groups"}, {"frequency_cm-1": 613, "symmetry": "E1u (⊥ c)", "relative_intensity": 60, "raman_active": false, "kinetic_energy": "O 94%", "motion": "stretches W–O antisymmetrically"}, {"frequency_cm-1": 617, "symmetry": "Bg", "relative_intensity": null, "raman_active": false, "kinetic_energy": "O 97%", "motion": "stretches W–O antisymmetrically"}, {"frequency_cm-1": 659, "symmetry": "E2g", "relative_intensity": null, "raman_active": true, "kinetic_energy": "O 92%", "motion": "stretches W–O antisymmetrically"}, {"frequency_cm-1": 778, "symmetry": "Bu", "relative_intensity": null, "raman_active": false, "kinetic_energy": "O 100%", "motion": "stretches W–O symmetrically"}, {"frequency_cm-1": 781, "symmetry": "Ag", "relative_intensity": null, "raman_active": true, "kinetic_energy": "O 100%", "motion": "stretches W–O symmetrically"}]}, "ground_state": {"method": "r²SCAN", "program": "our DFT code", "energy_above_hull_meV_per_atom": 0, "magnetic_order_without_4f_moments": "none"}, "notes_on_the_results": {"notes": ["The second strongest line, at 392 cm⁻¹, is 81% as strong as the strongest, so a small error could make them change places.", "The Born charges, as means over directions and each element's atoms, are 4.27 for Pr, 6.16 for W, −2.46 for O and −1.39 for Cl. A line's dipole needn't follow from the mean Born charges, since their principal values run from 5.16 to 8.17 for W, from −3.56 to −1.71 for O and from −1.83 to −0.87 for Cl."]}, "run_times": {"this_property": ["Our DFT code, r²SCAN DFPT Γ-point phonons, permittivity and Born charges with their ground state (26 atoms, 45 k-points, 96-point k-mesh for the field's response in a reduced basis): 10 min on 16 vCPUs (AMD EPYC)."]}}